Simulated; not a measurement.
{"formula": "Zr2CuAl5", "space_group": "Pbam", "property": "orbital make-up of the electronic states", "method": {"name": "r²SCAN, with Löwdin's projections of the states", "program": "our DFT code", "known_error": "In our tests on 61 crystals, our DFT code and VASP agreed within 0.05 eV on a centre and 1 point on a share nine times in ten, but another choice of orbitals often changes a share by 10 to 60% of itself, and typically moves a centre by 0.1 eV, or by 0.3 for an early metal's d and 0.7 for a metal's p."}, "notes": ["Our DFT code projects the states on free atoms' orbitals, made orthogonal by Löwdin's method, and our own script averages over energy, so counts and shares are approximate.", "A shell's centre is the mean energy of the middle 80% of its filled states, over all its element's atoms, and its marks are the means around their 10% and 90% points. Its count includes its share of the bonds, so a formally empty shell has one too.", "Energies are from the Fermi level, and states are counted down to −12 eV, or −17 for Zr 4d and Al 3p. A shell may have gaps between its marks, so its centre is a mean and needn't be a level. Weight in a distant band can pull a mark far out, and the centre too.", "Densities of states are of both spins, and are converged to about 5%, except beside narrow peaks and in dips. Those at the Fermi level are averaged over about 0.1 eV, so beside a steep edge they take in its tail.", "The rest of the states lies in shells that aren't named, such as most elements' outer s, or in no orbital, as between the atoms. Most metals' empty p shells aren't projected on, so their neighbours' counts and shares take in part of that weight."], "values": {"filled_shells": {"Zr 4d": {"electrons_per_atom": 3.6, "centre_eV": -2.41, "lower_mark_eV": -5.4, "upper_mark_eV": -0.6}, "Cu 3d": {"electrons_per_atom": 9.7, "centre_eV": -3.34, "lower_mark_eV": -4.2, "upper_mark_eV": -2.3}, "Al 3p": {"electrons_per_atom": 2.1, "centre_eV": -3.57, "lower_mark_eV": -7.4, "upper_mark_eV": -1.2}}, "states_at_the_fermi_level_per_eV_per_atom": 0.26, "mean_states_per_eV_per_atom_in_ranges_from_the_fermi_level": {"−1.5 to 0 eV": 0.35, "−0.3 to 0 eV": 0.27, "0 to 0.3 eV": 0.23, "0 to 1.5 eV": 0.37}, "shares_at_the_fermi_level_percent": {"Zr 4d": 53, "Al 3p": 33, "Cu 3d": 4, "the rest": 10}, "states_at_the_fermi_level_per_eV_per_atom_of_its_element": {"Zr 4d": 0.54, "Cu 3d": 0.082, "Al 3p": 0.13}}, "structure": {"cell": {"a": 5.721, "b": 11.412, "c": 4.058}, "sites": [["Zr", "4g", 0.2358, 0.3705, 0], ["Cu", "2b", 0, 0, 0.5], ["Al", "2d", 0, 0.5, 0.5], ["Al", "4g", 0.2323, 0.1181, 0], ["Al", "4h", 0.0062, 0.7568, 0.5]], "relaxed_in": "r²SCAN", "starting_structure": "a calculated one from the Alexandria database"}, "ground_state": {"method": "r²SCAN", "program": "our DFT code", "energy_above_hull_meV_per_atom": 1, "magnetic_order": "none"}, "notes_on_the_results": {"notes": ["Within 1.5 eV of the Fermi level the density of states, per eV and atom and averaged over about 0.1 eV, is highest (0.64) at the lower end of that range. Within 1.5 eV of the Fermi level it is lowest (0.21) at +0.30 eV."]}, "run_times": {"this_property": ["Our DFT code, r²SCAN single point with density of states (16 atoms, 162 k-points, 1,152-point k-mesh for the density of states): 32 s on 16 vCPUs (AMD EPYC)."]}}